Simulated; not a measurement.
{"formula": "Sn3Te2S", "space_group": "Immm", "property": "relaxed structure and formation energy", "method": {"name": "r²SCAN+rVV10", "program": "our DFT code", "known_error": "On compounds with a large volume per atom in our tests, it missed measured formation enthalpies by 0.06 eV per atom and volumes by 1.7% on average. Its competing phases and elements may have used one too. Put on one zero, their energies agreed within 0.13 meV per atom in nine of ten, but about one magnetic run in fifty ended in another state."}, "notes": ["A learned potential took the relaxation's first steps, and DFT finished it. No distortion of lower symmetry was looked for, except any that an order of spins or orbitals brings, so the crystal may be unstable against one.", "The values with spin–orbit coupling rest on a further run, with no atom moved. All the others leave it out. In our tests on six compounds, our DFT code and VASP differed by 0.01 eV per atom on average in the coupling's effect on the formation energy.", "The hull is built from a list of measured and predicted phases of these elements, in the same method. Most of those were relaxed by a learned potential and then loosely by DFT, which in a few left the potential's cell as it was.", "A label such as Sn1 counts that element's sites, in the structure's order.", "The formation energy is relative to grey Sn, trigonal Te and orthorhombic S₈.", "Our list of phases has no other structure of this formula, so none was compared.", "Its two gaps alone don't show whether spin–orbit coupling has inverted the bands."], "caution": "Some of these results are doubtful; see the notes after them.", "structure": {"cell": {"a": 4.342, "b": 6.194, "c": 13.003}, "sites": [["Sn", "2a", 0, 0, 0], ["Sn", "4i", 0, 0, 0.3506], ["Te", "4j", 0.5, 0, 0.1737], ["S", "2d", 0.5, 0, 0.5]], "relaxed_in": "r²SCAN+rVV10", "before_relaxation": {"source": "a calculated one from the Alexandria database", "space_group": "Immm", "cell": {"a": 4.384, "b": 6.267, "c": 13.167}, "sites": [["Sn", "2a", 0, 0, 0], ["Sn", "4i", 0, 0, 0.3511], ["Te", "4j", 0.5, 0, 0.1734], ["S", "2d", 0.5, 0, 0.5]]}}, "values": {"formation_energy_eV_per_atom": -0.292, "energy_above_hull_meV_per_atom": 71, "cohesive_energy_eV_per_atom": 3.37, "band_gap_eV": 0.0, "states_at_fermi_level_per_eV_per_atom": 0.015, "unenhanced_sommerfeld_coefficient_mJ_per_K2_per_mol_of_atoms": 0.04, "density_g_per_cm3": 6.11, "volume_Å3_per_atom": 29.14, "magnetic_order": "none", "formation_energy_with_spin_orbit_eV_per_atom": -0.28, "band_gap_with_spin_orbit_eV": 0.1, "dimensions_of_bonding": 3, "is_polar": false, "nearest_neighbours_Å": {"Sn–S": 2.91, "Sn–Te": 3.11}, "neighbours": {"Sn1": "2 S at 3.10 Å and 4 Te at 3.13 Å", "Sn2": "2 S at 2.91 Å and 4 Te (2 at 3.11 and 2 at 3.16 Å) [SnS₂Te₄ octahedron, angles 86 to 96°]", "Te": "6 Sn (2 at 3.11, 2 at 3.13 and 2 at 3.16 Å)", "S": "6 Sn (4 at 2.91 and 2 at 3.10 Å)"}, "shortest_distances_of_other_pairs_Å": {"Sn–Sn": 3.89}, "lowest_mixture_of_other_formulas": [{"formula": "SnTe", "space_group": "Fm-3m", "share_of_atoms": 0.667, "formation_energy_eV_per_atom": -0.283, "structure_is_from": "the Materials Project"}, {"formula": "SnS", "space_group": "Pnma", "share_of_atoms": 0.333, "formation_energy_eV_per_atom": -0.522, "structure_is_from": "the Materials Project"}], "energy_above_that_mixture_meV_per_atom": 71}, "notes_on_the_results": {"notes": ["The states at the Fermi level are averaged over about 0.1 eV. The mesh of k-points doesn't resolve so few, so they and the Sommerfeld coefficient are only rough.", "Through its 4 Te and 2 S, each Sn shares edges with 12 Sn, and corners with 6 Sn (Sn–S/Te–Sn 168 to 180°).", "No moments survive from a start with parallel spins.", "Any gap is under 0.05 eV, as the valence and conduction bands touch or nearly do.", "Its bands, in r²SCAN+rVV10, touch or overlap only slightly, and that functional can close a real gap."]}, "run_times": {"relaxation_and_ground_state": ["The learned potential PET-MAD, first guess at the structure, which DFT may not use (6 atoms): 18 s on 4 vCPUs (AMD EPYC).", "Our DFT code, r²SCAN+rVV10 single point (6 atoms, 48 k-points, spin-polarised): 11 s on 4 vCPUs (AMD EPYC).", "Our DFT code, r²SCAN+rVV10 relaxation (6 atoms, 120 k-points, 6 steps): 15 s on 4 vCPUs (AMD EPYC).", "Our DFT code, r²SCAN+rVV10 relaxation (6 atoms, 240 k-points, 5 steps): 11 s on 16 vCPUs (AMD EPYC).", "Our DFT code, r²SCAN+rVV10 single point with band energies, 4 runs (6 atoms, 135 k-points): from 12 s (bands at 41 k-points) to 22 s (bands at 112 k-points) on 4 vCPUs (AMD EPYC), summing to 71 s.", "Our DFT code, r²SCAN+rVV10 single point with band energies (6 atoms, 135 k-points, bands at 715 k-points): 42 s on 16 vCPUs (AMD EPYC).", "Our DFT code, r²SCAN+rVV10 single point with density of states (6 atoms, 135 k-points, 1,080-point k-mesh for the density of states): 14 s on 16 vCPUs (AMD EPYC).", "Our DFT code, r²SCAN+rVV10+SOC single point with density of states (6 atoms, 135 k-points, 1,080-point k-mesh for the density of states): 60 s on 16 vCPUs (AMD EPYC).", "Our DFT code, r²SCAN+rVV10+SOC single point with band energies, 2 runs (6 atoms, 135 k-points): 10 s (bands at 12 k-points) and 16 s (with a search for the band edges over many further k-points) on 16 vCPUs (AMD EPYC).", "Together these used 48 vCPU-minutes."]}}